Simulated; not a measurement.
{"formula": "Sn4SbTe5", "space_group": "I4/m", "property": "relaxed structure and formation energy", "method": {"name": "r²SCAN+rVV10", "program": "dft"}, "notes": ["A learned potential took the relaxation's first steps, and DFT finished it. No distortion of lower symmetry was looked for, except any that an order of spins or orbitals brings, so the crystal may be unstable against one.", "The values with spin–orbit coupling rest on a further run, with no atom moved. All the others leave it out.", "The hull is built from a list of measured and predicted phases of these elements, in the same method. Most of those were relaxed by a learned potential and then loosely by DFT, which in a few left the potential's cell as it was.", "The states at the Fermi level are averaged over about 0.1 eV.", "A label such as Te1 counts that element's sites, in the structure's order.", "The formation energy is relative to grey Sn, rhombohedral Sb and trigonal Te.", "Our list of phases has no other structure of this formula, so none was compared."], "values": {"formation_energy_eV_per_atom": -0.196, "energy_above_hull_meV_per_atom": 53, "cohesive_energy_eV_per_atom": 3.11, "band_gap_eV": 0.0, "states_at_fermi_level_per_eV_per_atom": 0.47, "unenhanced_sommerfeld_coefficient_mJ_per_K2_per_mol_of_atoms": 1.1, "density_g_per_cm3": 6.52, "volume_Å3_per_atom": 31.45, "magnetic_order": "none", "formation_energy_with_spin_orbit_eV_per_atom": -0.187, "band_gap_with_spin_orbit_eV": 0.0, "states_at_fermi_level_with_spin_orbit_per_eV_per_atom": 0.47, "dimensions_of_bonding": 3, "is_polar": false, "nearest_neighbours_Å": {"Sb–Te": 3.12, "Sn–Te": 3.15}, "neighbours": {"Sn": "6 Te (2 at 3.15, 1 at 3.16 and 3 at 3.17 Å) [SnTe₆ octahedron]", "Sb": "6 Te (4 at 3.12 and 2 at 3.17 Å) [SbTe₆ octahedron]", "Te1": "4 Sn at 3.15 Å and 2 Sb at 3.17 Å", "Te2": "1 Sb at 3.12 Å and 5 Sn (1 at 3.15, 1 at 3.16 and 3 at 3.17 Å)"}, "lowest_mixture_of_other_formulas": [{"formula": "SnTe", "space_group": "Fm-3m", "share_of_atoms": 0.778, "formation_energy_eV_per_atom": -0.283, "structure_is_from": "the Materials Project"}, {"formula": "SnSb6Te10", "space_group": "R-3m", "share_of_atoms": 0.189, "formation_energy_eV_per_atom": -0.151, "structure_is_by_analogy": true}, {"formula": "Sb", "share_of_atoms": 0.033}], "energy_above_that_mixture_meV_per_atom": 53}, "structure": {"cell": {"a": 9.959, "c": 6.342}, "sites": [["Sn", "8h", 0.1998, 0.4007, 0], ["Sb", "2a", 0, 0, 0], ["Te", "2b", 0, 0, 0.5], ["Te", "8h", 0.0989, 0.7024, 0]], "relaxed_in": "r²SCAN+rVV10", "before_relaxation": {"source": "a calculated one from the Alexandria database", "space_group": "I4/m", "cell": {"a": 10.104, "c": 6.375}, "sites": [["Sn", "8h", 0.1976, 0.4013, 0], ["Sb", "2a", 0, 0, 0], ["Te", "2b", 0, 0, 0.5], ["Te", "8h", 0.0996, 0.7029, 0]]}}, "notes_on_the_results": {"notes": ["Through its 6 Te, Sn shares edges with 9 Sn and 3 Sb, and corners with 5 Sn (Sn–Te–Sn 179 to 180°) and 1 Sb. Through its 6 Te, Sb shares edges with 12 Sn, and corners with 4 Sn and 2 Sb (Sb–Te–Sb 180°).", "No lower state came from starting with parallel or opposed spins."], "on_the_method": {"known_error": "On compounds with a large volume per atom in our tests, it missed measured formation enthalpies by 0.06 eV per atom and volumes by 1.7% on average. Its competing phases and elements may have used any of our builds. Put on one zero, their energies agreed within 0.13 meV per atom in nine of ten, but about one magnetic run in fifty ended in another state."}}, "run_times": {"relaxation_and_ground_state": ["The learned potential PET-MAD, first guess at the structure, which DFT may not use (10 atoms): 10 s on 4 vCPUs (AMD EPYC).", "r²SCAN+rVV10 single point, 4 runs (10 atoms): from 8 s (108 k-points, light settings) to 23 s (32 k-points, spin-polarised) on 4 vCPUs (AMD EPYC), summing to 54 s.", "r²SCAN+rVV10 single point, 6 runs: from 6 s (10 atoms, 108 k-points, spin-polarised, light settings) to 18 s (20 atoms, 96 k-points, spin-polarised, light settings) on 16 vCPUs (AMD EPYC), summing to 63 s.", "r²SCAN+rVV10 relaxation (10 atoms, 160 k-points, 5 steps): 11 s on 16 vCPUs (AMD EPYC).", "r²SCAN+rVV10 single point with band energies (10 atoms, 160 k-points, bands at 112 k-points): 14 s on 16 vCPUs (AMD EPYC).", "r²SCAN+rVV10 single point with density of states (10 atoms, 81 k-points, 648-point k-mesh for the density of states): 11 s on 16 vCPUs (AMD EPYC).", "r²SCAN+rVV10+SOC single point with density of states (10 atoms, 81 k-points, 648-point k-mesh for the density of states): 30 s on 16 vCPUs (AMD EPYC).", "Together these used 39 vCPU-minutes."]}}